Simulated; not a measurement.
{"material": "Mo(110) on BaWO₄(101) (scheelite structure)", "family": "metal films on oxides and halides", "design": {"metal": "Mo(110)", "substrate": "BaWO4(101)"}, "interface": "Mo(110) on BaWO₄(101) (scheelite structure)", "metal_structure": "bcc", "model": "A clean film on a clean face, at 0 K. It is strained to a common cell with at least six of its atoms to a layer, and never to a smaller one or a multiple of that, even where the two lattices match, so it usually meets the face at many different sites. The work of adhesion is the work to part them, or twice the metal's surface energy if that is less. The contact angle follows from it by the Young–Dupré equation.", "method": "r²SCAN+rVV10 with PAW at 450 eV, in the DFT code. The learned potential PET-MAD searched for the face's reconstruction and the film's placing, and DFT relaxed the lowest that it found, with the ceramic's lower half held and the film's outer layers rigid. There is no dipole correction. Each material's crystal and surface energy, and an insulator's band edges, were calculated once beforehand, and aren't among this design's timed runs.", "check_against_measurements": {"summary": "The work of adhesion was compared with published wetting, mostly read at second hand (Harding 1970, Ogino 1973, Li 1992, Gladkikh 2015, and others). Nearly all is of liquid drops, whose works were divided by 0.78, the median ratio of the liquids' measured tensions to the calculated surface energies. On 46 pairs, changes were 0.73 J/m² off, against 0.84 for predicting none, but changes of substrate alone were no better than predicting none, and Fe, Co and Ni on silica came out about 1 J/m² too low. So the least change is supported only for a change of metal. A single contact angle, fitted to all pairs, does better, at 0.60. Pairs that reacted in the laboratory were left out, though some are allowed here, such as Ti on MgO. The angle was not scored, and the height and the barrier are unchecked. Three pairs that were found later, on Y₂O₃ and BaTiO₃, were missed by 0.4 to 0.6 J/m², and leave those figures nearly as they are. Only 16 of the listed crystals were compared, so the rest are unchecked, as are films of Sb, Bi and compounds.", "properties": {"work of adhesion": {"bar": "missed, with an error in a change of 0.73 J/m² where at most 0.45 was allowed, and 73% of signs right where 80% were needed", "least_change_taken_as_resolved": "0.8 J/m²"}}, "failed": {"a work of adhesion's change between two substrates": "an error in a change of 0.68 J/m², against a bar of 0.45 and 0.60 for predicting no change"}}, "warnings": ["There is no Hubbard U, and no spin unless the metal is a magnet, so electrons that pass to the oxide's cations are poorly described."], "work_of_adhesion_J_per_m2": 0.68, "work_to_part_J_per_m2": 0.68, "work_to_part_before_sides_relax_J_per_m2": 0.99, "work_to_part_by_PET_MAD_J_per_m2": 0.31, "contact_angle_degrees": 143, "metal_surface_energy_J_per_m2": 3.37, "ceramic_surface_energy_mean_of_both_faces_J_per_m2": 0.69, "first_layer_above_highest_ceramic_atom_angstrom": 2.32, "first_layer_to_nearest_ceramic_atom": {"Mo–Ba": {"least_angstrom": 3.29, "mean_angstrom": 3.84}, "Mo–O": {"least_angstrom": 2.23, "mean_angstrom": 3.15}, "Mo–W": {"least_angstrom": 3.46, "mean_angstrom": 4.34}}, "in_the_top_angstrom_of_a_cell_of_the_bare_face": "3 O and 1 Ba", "area_angstrom2": 115.9, "film_principal_strains": [0.0448, -0.0074], "angle_as_laid_between_film_shortest_in_plane_bond_and_face_shortest_repeat_degrees": 0.0, "k_mesh": [5, 2, 1], "electron_barrier_with_HSE06_edges_eV": 1.84, "ceramic_HSE06_gap_on_its_mesh_eV": 6.33, "barrier_range_over_the_middle_atoms_eV": 0.71, "barrier_definition": "The bulk's HSE06 conduction edge, lined up on the electrostatic potential at the slab's middle atoms, less the slab's r²SCAN+rVV10 Fermi level. The range is the span of those atoms' line-ups. That span is between single sites of a thin, relaxed slab, and isn't the mean's error. In 173 test designs the innermost atoms alone moved the mean by at most about 0.25 eV.", "bulk_HSE06_and_r2SCAN_edges_seconds_on_16_CPUs": 168, "crystals": ["BaWO₄ is indexed in I41/a, with a = 5.615 Å, c = 12.570 Å, as DFT relaxed it. It started from the Materials Project's entry mp-19048, which PET-MAD relaxed first."], "structure_relaxed_by_PET_MAD": {"cell_angstrom": [[2.12, 5.199, 0.0], [-20.182, 5.199, 0.0], [0.0, 0.0, 29.082]], "elements": ["Ba", "Ba", "Ba", "O", "O", "O", "O", "O", "O", "O", "O", "O", "W", "W", "W", "O", "O", "O", "O", "O", "O", "W", "W", "W", "O", "O", "O", "O", "O", "O", "O", "O", "O", "Ba", "Ba", "Ba", "Ba", "Ba", "Ba", "O", "O", "O", "O", "O", "O", "O", "O", "O", "W", "W", "W", "O", "O", "O", "O", "O", "O", "W", "W", "W", "O", "O", "O", "O", "O", "O", "O", "O", "O", "Ba", "Ba", "Ba", "Mo", "Mo", "Mo", "Mo", "Mo", "Mo", "Mo", "Mo", "Mo", "Mo", "Mo", "Mo", "Mo", "Mo", "Mo", "Mo", "Mo", "Mo", "Mo", "Mo", "Mo", "Mo", "Mo", "Mo", "Mo", "Mo", "Mo", "Mo", "Mo", "Mo", "Mo", "Mo", "Mo", "Mo", "Mo", "Mo", "Mo", "Mo", "Mo", "Mo", "Mo", "Mo", "Mo", "Mo", "Mo", "Mo", "Mo", "Mo", "Mo", "Mo", "Mo", "Mo", "Mo", "Mo", "Mo", "Mo", "Mo", "Mo", "Mo", "Mo", "Mo", "Mo", "Mo", "Mo"], "positions_angstrom": [[-4.735, 4.893, 5.621], [-12.169, 4.893, 5.621], [-17.483, 10.092, 5.621], [0.157, 4.12, 5.5], [-7.277, 4.12, 5.5], [-14.711, 4.12, 5.5], [-2.626, 3.437, 5.849], [-10.06, 3.437, 5.849], [-15.374, 8.636, 5.849], [-4.798, 1.242, 6.377], [-10.112, 6.441, 6.377], [-17.546, 6.441, 6.377], [-1.026, 3.404, 6.611], [-8.46, 3.404, 6.611], [-13.774, 8.603, 6.611], [-0.538, 1.693, 6.879], [-5.852, 6.892, 6.879], [-13.286, 6.892, 6.879], [-5.365, 3.645, 7.792], [-12.799, 3.645, 7.792], [-18.113, 8.844, 7.792], [-4.781, 1.962, 7.989], [-10.095, 7.161, 7.989], [-17.529, 7.161, 7.989], [-1.059, 4.262, 8.184], [-8.493, 4.262, 8.184], [-15.927, 4.262, 8.184], [-3.159, 2.045, 8.727], [-8.473, 7.244, 8.727], [-15.907, 7.244, 8.727], [-3.73, 6.19, 9.04], [-11.164, 6.19, 9.04], [-18.598, 6.19, 9.04], [-1.073, 0.438, 9.259], [-6.387, 5.637, 9.259], [-13.821, 5.637, 9.259], [-2.602, 4.109, 10.465], [-10.019, 4.129, 10.422], [-15.297, 9.301, 10.514], [-5.269, 3.755, 10.982], [-12.71, 3.844, 10.983], [-18.001, 9.019, 11.089], [-0.472, 2.48, 10.948], [-7.951, 2.476, 10.908], [-13.203, 7.688, 11.031], [-0.772, 5.251, 12.251], [-8.014, 5.393, 11.853], [-15.441, 5.49, 12.186], [1.092, 2.584, 11.805], [-6.392, 2.598, 11.767], [-11.605, 7.831, 11.822], [-3.514, 6.187, 11.952], [-10.839, 6.22, 11.961], [-18.355, 6.164, 11.904], [-3.094, 2.787, 12.997], [-10.637, 2.863, 12.866], [-15.8, 8.107, 13.24], [-3.116, 1.13, 13.636], [-8.08, 6.391, 13.322], [-15.579, 6.398, 13.694], [0.874, 3.001, 13.5], [-6.612, 3.179, 13.407], [-11.767, 8.346, 13.495], [-1.714, 0.881, 14.736], [-6.477, 6.446, 14.025], [-14.077, 6.134, 14.675], [-2.427, 6.038, 14.712], [-9.11, 5.768, 14.699], [-16.969, 5.82, 14.703], [-4.592, 4.764, 13.928], [-11.814, 4.895, 14.002], [-17.397, 10.152, 13.991], [-24.772, 13.842, 17.062], [-21.934, 13.842, 17.1], [-19.157, 13.838, 17.099], [-23.751, 16.477, 17.043], [-22.948, 11.269, 16.859], [-20.112, 11.262, 16.874], [-17.43, 11.267, 17.161], [-14.728, 11.228, 16.824], [-11.878, 11.278, 16.828], [-9.118, 11.279, 17.127], [-16.389, 13.82, 17.122], [-13.61, 13.827, 17.076], [-12.953, 8.644, 17.072], [-10.17, 8.653, 17.129], [-27.589, 13.834, 17.063], [-26.582, 16.444, 16.802], [-25.636, 15.151, 19.102], [-22.81, 15.188, 19.091], [-20.012, 15.2, 19.095], [-26.732, 12.526, 19.103], [-23.907, 12.554, 19.107], [-21.126, 12.55, 19.123], [-18.35, 12.554, 19.173], [-15.527, 12.558, 19.159], [-12.782, 12.53, 19.097], [-10.012, 12.533, 19.14], [-19.382, 9.967, 19.149], [-16.557, 9.969, 19.156], [-13.786, 9.98, 19.094], [-11.039, 9.96, 19.138], [-8.204, 9.967, 19.141], [-9.297, 7.35, 19.141], [-24.767, 13.855, 21.359], [-21.979, 13.855, 21.359], [-19.192, 13.855, 21.359], [-23.707, 16.454, 21.359], [-23.04, 11.255, 21.359], [-20.252, 11.255, 21.359], [-17.464, 11.255, 21.359], [-14.676, 11.255, 21.359], [-11.888, 11.255, 21.359], [-9.101, 11.255, 21.359], [-16.404, 13.855, 21.359], [-13.616, 13.855, 21.359], [-12.949, 8.656, 21.359], [-10.161, 8.656, 21.359], [-27.555, 13.855, 21.359], [-26.495, 16.454, 21.359], [-25.631, 15.154, 23.582], [-22.843, 15.154, 23.582], [-20.055, 15.154, 23.582], [-26.691, 12.555, 23.582], [-23.903, 12.555, 23.582], [-21.116, 12.555, 23.582], [-18.328, 12.555, 23.582], [-15.54, 12.555, 23.582], [-12.752, 12.555, 23.582], [-9.964, 12.555, 23.582], [-19.388, 9.956, 23.582], [-16.6, 9.956, 23.582], [-13.812, 9.956, 23.582], [-11.024, 9.956, 23.582], [-8.237, 9.956, 23.582], [-9.297, 7.356, 23.582]]}, "structure_relaxed_by_DFT": {"cell_angstrom": [[2.12, 5.199, 0.0], [-20.182, 5.199, 0.0], [0.0, 0.0, 29.082]], "elements": ["Ba", "Ba", "Ba", "O", "O", "O", "O", "O", "O", "O", "O", "O", "W", "W", "W", "O", "O", "O", "O", "O", "O", "W", "W", "W", "O", "O", "O", "O", "O", "O", "O", "O", "O", "Ba", "Ba", "Ba", "Ba", "Ba", "Ba", "O", "O", "O", "O", "O", "O", "O", "O", "O", "W", "W", "W", "O", "O", "O", "O", "O", "O", "W", "W", "W", "O", "O", "O", "O", "O", "O", "O", "O", "O", "Ba", "Ba", "Ba", "Mo", "Mo", "Mo", "Mo", "Mo", "Mo", "Mo", "Mo", "Mo", "Mo", "Mo", "Mo", "Mo", "Mo", "Mo", "Mo", "Mo", "Mo", "Mo", "Mo", "Mo", "Mo", "Mo", "Mo", "Mo", "Mo", "Mo", "Mo", "Mo", "Mo", "Mo", "Mo", "Mo", "Mo", "Mo", "Mo", "Mo", "Mo", "Mo", "Mo", "Mo", "Mo", "Mo", "Mo", "Mo", "Mo", "Mo", "Mo", "Mo", "Mo", "Mo", "Mo", "Mo", "Mo", "Mo", "Mo", "Mo", "Mo", "Mo", "Mo", "Mo", "Mo", "Mo", "Mo"], "positions_angstrom": [[-4.735, 4.893, 5.621], [-12.169, 4.893, 5.621], [-17.483, 10.092, 5.621], [0.157, 4.12, 5.5], [-7.277, 4.12, 5.5], [-14.711, 4.12, 5.5], [-2.626, 3.437, 5.849], [-10.06, 3.437, 5.849], [-15.374, 8.636, 5.849], [-4.798, 1.242, 6.377], [-10.112, 6.441, 6.377], [-17.546, 6.441, 6.377], [-1.026, 3.404, 6.611], [-8.46, 3.404, 6.611], [-13.774, 8.603, 6.611], [-0.538, 1.693, 6.879], [-5.852, 6.892, 6.879], [-13.286, 6.892, 6.879], [-5.365, 3.645, 7.792], [-12.799, 3.645, 7.792], [-18.113, 8.844, 7.792], [-4.781, 1.962, 7.989], [-10.095, 7.161, 7.989], [-17.529, 7.161, 7.989], [-1.059, 4.262, 8.184], [-8.493, 4.262, 8.184], [-15.927, 4.262, 8.184], [-3.159, 2.045, 8.727], [-8.473, 7.244, 8.727], [-15.907, 7.244, 8.727], [-3.73, 6.19, 9.04], [-11.164, 6.19, 9.04], [-18.598, 6.19, 9.04], [-1.073, 0.438, 9.259], [-6.387, 5.637, 9.259], [-13.821, 5.637, 9.259], [-2.616, 4.122, 10.501], [-10.04, 4.119, 10.417], [-15.286, 9.297, 10.569], [-5.277, 3.691, 10.897], [-12.71, 3.773, 10.855], [-17.982, 9.037, 11.021], [-0.462, 2.505, 10.895], [-7.96, 2.514, 10.825], [-13.215, 7.673, 11.0], [-0.689, 5.323, 12.06], [-8.039, 5.42, 11.622], [-15.386, 5.5, 12.022], [1.098, 2.624, 11.763], [-6.435, 2.625, 11.754], [-11.608, 7.823, 11.777], [-3.553, 6.218, 11.954], [-10.873, 6.202, 11.938], [-18.338, 6.21, 11.865], [-3.017, 2.828, 12.914], [-10.634, 2.832, 12.767], [-15.786, 8.091, 13.126], [-3.033, 1.148, 13.5], [-7.961, 6.369, 13.131], [-15.516, 6.381, 13.562], [0.871, 3.065, 13.447], [-6.631, 3.352, 13.338], [-11.757, 8.416, 13.42], [-1.637, 0.882, 14.592], [-6.27, 6.487, 13.56], [-13.994, 6.157, 14.516], [-2.358, 6.045, 14.534], [-8.873, 5.695, 14.55], [-16.903, 5.77, 14.538], [-4.514, 4.711, 13.952], [-11.756, 4.841, 13.977], [-17.333, 10.154, 13.941], [-24.731, 13.816, 16.941], [-21.902, 13.852, 17.001], [-19.126, 13.825, 16.964], [-23.683, 16.444, 16.964], [-22.899, 11.26, 16.795], [-20.1, 11.236, 16.818], [-17.386, 11.244, 17.04], [-14.657, 11.22, 16.765], [-11.852, 11.238, 16.76], [-9.055, 11.256, 17.02], [-16.343, 13.802, 16.98], [-13.582, 13.819, 16.963], [-12.891, 8.632, 16.939], [-10.11, 8.622, 16.999], [-27.55, 13.795, 16.953], [-26.496, 16.42, 16.708], [-25.586, 15.123, 18.993], [-22.778, 15.16, 18.997], [-19.97, 15.161, 18.985], [-26.678, 12.51, 18.986], [-23.856, 12.539, 19.008], [-21.076, 12.534, 19.003], [-18.296, 12.534, 19.032], [-15.488, 12.545, 19.034], [-12.728, 12.514, 18.975], [-9.952, 12.521, 19.009], [-19.336, 9.929, 19.028], [-16.518, 9.939, 19.021], [-13.74, 9.948, 18.976], [-10.992, 9.93, 19.029], [-8.157, 9.944, 19.006], [-9.248, 7.34, 19.03], [-24.72, 13.835, 21.209], [-21.933, 13.835, 21.209], [-19.145, 13.835, 21.209], [-23.66, 16.434, 21.209], [-22.993, 11.236, 21.209], [-20.205, 11.236, 21.209], [-17.417, 11.236, 21.209], [-14.63, 11.236, 21.209], [-11.842, 11.236, 21.209], [-9.054, 11.236, 21.209], [-16.357, 13.835, 21.209], [-13.569, 13.835, 21.209], [-12.902, 8.636, 21.209], [-10.114, 8.636, 21.209], [-27.508, 13.835, 21.209], [-26.448, 16.434, 21.209], [-25.584, 15.135, 23.432], [-22.796, 15.135, 23.432], [-20.009, 15.135, 23.432], [-26.644, 12.535, 23.432], [-23.857, 12.535, 23.432], [-21.069, 12.535, 23.432], [-18.281, 12.535, 23.432], [-15.493, 12.535, 23.432], [-12.706, 12.535, 23.432], [-9.918, 12.535, 23.432], [-19.341, 9.936, 23.432], [-16.554, 9.936, 23.432], [-13.766, 9.936, 23.432], [-10.978, 9.936, 23.432], [-8.19, 9.936, 23.432], [-9.25, 7.336, 23.432]]}, "notes_on_the_results": {"warnings": ["The ceramic's highest atom, from which the height is taken, is one O that stands 0.32 Å higher than the top of the bare face. It needn't have risen alone."]}, "run_times": ["search of a film's placings with PET-MAD (136 atoms): 242 s on 16 vCPUs (AMD EPYC).", "r²SCAN+rVV10 relaxation of a slab, 5 runs (64 to 136 atoms): 167 to 869 s each on 16 vCPUs (AMD EPYC).", "r²SCAN+rVV10 levels of a slab (136 atoms): 121 s on 16 vCPUs (AMD EPYC)."]}